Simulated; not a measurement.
{"fragment": "BH2OC(CH3)(CHC(CH3)(O))", "formula": "BC5H9O2", "face": "Ir(111)", "about": "Part of a network of reactions for the thermal atomic layer deposition of Ir on itself. The slab was cut from the crystal at rev-vdW-DF2's lattice (a = 3.859 Å), and is 11.1 Å thick, with its lowest 67% of atoms held. In rev-vdW-DF2's tests of this slab with Cl, CO and an adatom, a finer k-mesh than the energies' moved an energy of adsorption by up to 0.02 eV (1.0%), a wider cell (where the site was the same) by 0.05 eV (2.3%), and more held layers by 0.06 eV (2.9%), where the percentages are of those energies' mean size.", "method": "Plane-wave PAW DFT. rev-vdW-DF2 made the structures and vibrations, from starts that learned potentials proposed, and r²SCAN+rVV10, optB88-vdW and RPBE are single points on those structures. optB88-vdW is close kin to rev-vdW-DF2, so their agreement shows little, and RPBE has no dispersion, so it binds large fragments too weakly. A star marks what is adsorbed. Each fragment is alone in its cell on a clean face, where a film that grows is crowded and rough. Energies are electronic, with no zero-point energy unless they say so. The slab is Ir96, with its lowest 64 atoms held, in a cell of 1.03 nm² by 30 Å, with a dipole correction. Its k-mesh is 2×2 shifted for structures and 3×3 shifted for energies, which are extrapolated from a Gaussian smearing of 0.2 eV. Each energy had a search for lower electronic states. rev-vdW-DF2's also tested for a magnet, and the other methods have spin only where it found one. Free molecules and solids were relaxed in rev-vdW-DF2 too, in cells and meshes of their own, and each method has one cutoff for them and the slab. Atoms count as bonded within 1.22 times the sum of their covalent radii plus 0.1 Å, and hollows of different stacking aren't told apart. Wavenumbers are with the slab held still, so by the reduced mass the stretch of a bond to one of its atoms is too low, by up to about half where that atom is much the lighter.", "search": "The learned potential PET-MAD relaxed 112 starts, which were made by docking it at random sites. It then tried 96 changes to the lowest. Another learned potential relaxed 144 more starts. DFT relaxed 3 of the proposed structures.", "known_errors": ["Against 9 binding energies of H, O and small molecules on Ru, Rh and Ir, derived from measurements, the mean absolute error was 0.33 eV (29% of the mean size) in rev-vdW-DF2, 0.49 (43%) in r²SCAN+rVV10, 0.33 (29%) in optB88-vdW and 0.29 (25%) in RPBE. In rev-vdW-DF2, all of them were too strong. RPBE's error is mostly that of NH₃ and two alkanes, which it binds too weakly or not at all. In rev-vdW-DF2, 7 differences between them of over 0.2 eV (0.61 on average) were 25% off, and 100% had the right sign. So rev-vdW-DF2 missed our pass mark (0.2 eV and 25%, with differences under 50% off and 85% right in sign). Trends between faces are barely tested. No measured case had a halogen, a precursor or a large ligand, or was on Mo or a compound.", "A random 75 early fragments were searched again, about three times as hard and from another seed. In rev-vdW-DF2 that found a state over 0.1 eV lower (3% of a mean formation energy) in 6 of them, by at most 0.8 eV. The larger ones among them had had about 50 to 65 starts on PET-MAD, where later ones have 112."], "first_starts_that_became_something_else_on_PET-MAD": {"BOC(CH3)(CHC(CH3)(O))* + 2 H*": 61, "BHOC(CH3)(CHC(CH3)(O))* + H*": 38, "cyclo[BC(CH3)(CHC(CH3)(O))O]* + 2 H*": 5, "cyclo[BH2OC(CH3)CHC(CH3)O]*": 3}, "adsorption_energy_eV": {"reaction": "BH2OC(CH3)(CHC(CH3)(O))(g) → BH2OC(CH3)(CHC(CH3)(O))*", "rev-vdW-DF2": -2.07, "r²SCAN+rVV10": -2.7, "optB88-vdW": -1.89, "RPBE": -0.09, "range": "2.61 eV, 155% of their mean size (0.81 eV without RPBE)", "signs": "agree"}, "formation_energy_eV": {"reaction": "BH3(g) + 2 H2O(g) + 5 CH4(g) → BH2OC(CH3)(CHC(CH3)(O))* + 9 H2(g)", "rev-vdW-DF2": 1.49, "r²SCAN+rVV10": 1.56, "optB88-vdW": 1.59, "RPBE": 4.55, "range": "3.06 eV, 133% of their mean size (0.10 eV without RPBE)", "signs": "agree"}, "desorption": {"about": "Whole, by detailed balance with an ideal gas, assuming that every collision sticks with no barrier, on 15 sites a nm². It may react sooner. The adsorbate's atoms vibrate harmonically on a rigid slab, with imaginary modes and those under 50 cm⁻¹ raised to that, which understates the entropy of what is loosely bound.", "°C": [200, 300, 400], "rev-vdW-DF2_zero_point_change_on_adsorbing_eV": -0.13, "free_energy_of_adsorption_at_10_Pa_eV": {"rev-vdW-DF2": [-0.72, -0.42, -0.12], "r²SCAN+rVV10": [-1.35, -1.05, -0.76], "optB88-vdW": [-0.54, -0.24, 0.05]}, "log10_rate_constant_per_s": {"rev-vdW-DF2": [-3.8, 0.2, 2.9], "r²SCAN+rVV10": [-10.5, -5.4, -1.9], "optB88-vdW": [-1.9, 1.7, 4.2], "range": [8.6, 7.1, 6.1]}, "unbound_at_this_structure_or_too_weakly_bound_for_a_rate_in": ["RPBE"]}, "in_rev-vdW-DF2": {"bonded": "B to 3 Ir; H to 1 Ir; O to 1 Ir (×2); C to 1 Ir (×2)", "bonds_to_the_slab_Å": {"B1–Ir(s)": [2.14, 2.34, 2.48], "H3–Ir(s)": [1.68], "O4–Ir(s)": [2.24], "C5–Ir(s)": [2.11], "C10–Ir(s)": [2.16], "O17–Ir(s)": [2.12]}, "own_bonds_Å": {"B1–H2": 1.22, "B1–H3": 1.49, "B1–O4": 1.44, "O4–C5": 1.5, "C5–C6": 1.52, "C5–C10": 1.53, "C10–C12": 1.46, "C12–C13": 1.5, "C12–O17": 1.27}, "bader_charge_e": -0.35, "bader_charges_e": {"B1": 1.38, "O4": -1.18, "C5": 0.27, "C6": 0.02, "C10": -0.1, "C12": 0.81, "C13": 0.01, "O17": -1.06}, "work_function_eV": {"clean": 5.75, "with_it": 4.45}, "d_band_centre_of_the_bonded_atoms_when_clean_eV": -2.13, "largest_move_of_a_slab_atom_Å": 0.12, "wavenumbers_cm-1": "47 99 117 125 151 211 214 240 250 266 289 353 369 403 472 504 531 536 585 618 645 674 836 880 910 945 958 973 978 992 1037 1056 1120 1178 1310 1338 1345 1396 1412 1419 1428 1487 1854 2365 2906 2945 2975 2994 3000 3031 3061", "structure_Å": "B1 0.00 0.00 1.71; H2 0.02 -1.04 2.36; H3 1.39 0.52 1.77; O4 -0.99 0.95 2.15; C5 -0.78 2.43 2.04; C6 0.15 2.85 3.17; H7 0.28 3.94 3.16; H8 1.14 2.39 3.05; H9 -0.27 2.54 4.14; C10 -2.22 2.94 2.14; H11 -2.84 2.23 2.71; C12 -2.38 4.30 2.65; C13 -3.29 4.55 3.81; H14 -2.95 4.00 4.69; H15 -4.29 4.17 3.55; H16 -3.36 5.62 4.03; O17 -1.78 5.30 2.16; Ir(s) -1.52 0.54 0.02; Ir(s) -0.12 -1.82 0.03; Ir(s) 1.30 0.55 0.10; Ir(s) -0.12 2.92 0.10; Ir(s) -2.87 2.95 0.08; Ir(s) -1.47 5.31 0.06"}, "doubts": ["Some of these results are doubtful; see the notes after them."], "notes_on_the_results": {"doubts": ["In DFT 2 of its 3 starts didn't stay whole, and the lowest of those became cyclo[BC(CH3)(CHC(CH3)(O))O]* + 2 H*, so this minimum may be a high and short-lived one, whose energy is no guide to how strongly the face binds it."]}, "run_times": ["a search for a fragment's poses with the learned potential PET-MAD (113 atoms): 1,072 s on 16 vCPUs (AMD EPYC).", "relaxations with a learned potential, and not DFT (113 atoms): 40 s on one shared H100.", "rev-vdW-DF2 relaxation of a slab, 4 runs (96 to 113 atoms): 58 to 461 s each on 16 vCPUs (AMD EPYC).", "rev-vdW-DF2 single point on a slab, with a search for lower electronic states, 3 runs (96 to 113 atoms): 37 to 723 s each on 16 vCPUs (AMD EPYC).", "r²SCAN+rVV10 single point on a slab, with a search for lower electronic states, 2 runs (96 to 113 atoms): 276 to 316 s each on 16 vCPUs (AMD EPYC).", "optB88-vdW single point on a slab, with a search for lower electronic states, 2 runs (96 to 113 atoms): 70 to 100 s each on 16 vCPUs (AMD EPYC).", "RPBE single point on a slab, with a search for lower electronic states, 2 runs (96 to 113 atoms): 52 to 102 s each on 16 vCPUs (AMD EPYC).", "rev-vdW-DF2 force constants of an adsorbate by finite differences in the DFT code, 3 runs (113 atoms): 1,068 to 1,206 s each on 16 vCPUs (AMD EPYC)."]}